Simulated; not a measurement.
{"property": "capture of carriers at a defect's level", "host": "monoclinic ZrO₂", "formula": "ZrO2", "space_group": "P2_1/c", "defect": "La on a site of Zr", "symbol": "La_Zr", "level": "(+1/0)", "series": ["Capture at the levels of La_Zr in monoclinic ZrO₂", "Capture at the (+1/0) level of La_Zr in monoclinic ZrO₂, alone and with a neighbouring defect", "Capture at the (+1/0) level of defects on a site of Zr in monoclinic ZrO₂", "Capture at the (+1/0) level of La on a cation's site, in several hosts"], "method": "Every value is calculated by DFT, and not measured, in our plane-wave PAW DFT code. Each is under its method's name: the screened hybrid HSE06; DD-r²SCAN, which is r²SCAN with a share of 1/ε∞ = 0.206 of unscreened exact exchange; the middle-range hybrid HISS; or plain r²SCAN, whose gap is too narrow. The cell has 144 sites, on r²SCAN's lattice, with one mean-value k-point and smooth cutoffs centred on 510 eV (HSE06 and HISS) and 540 eV (DD-r²SCAN and r²SCAN). Each charge's start came from a search of many sites, shapes and spins in r²SCAN and HSE06, on an earlier build. HSE06 relaxed those starts. To find two states that a downhill path joins, one charge's structure is then given the other charge and relaxed. Each method relaxed both states at those spins, and followed each along the line through the minima, with closed shells kept unpolarised. Lower electronic states were searched for at both minima's structures, and not at the other points. The points take a looser SCF tolerance than the default, which moved a test's energy by under 0.2 meV. Where the carrier leaves its orbital on the defect, the difference of the two curves is extended as a straight line. Levels have Kumagai and Oba's correction (Phys. Rev. B 89, 195205), and count from that method's own band edges. The ions beyond the cell are added, as a second vibration that a point charge displaces, to the relaxation energies, Huang–Rhys factors, light, barriers and cross-sections. Cross-sections follow Alkauskas, Yan and Van de Walle (Phys. Rev. B 90, 075202), on each method's anharmonic curves. All take HSE06's electron–phonon coupling with the bands within 26 meV of the edge, uncorrected for the cell's charge, and a point charge's Sommerfeld factor at HSE06's harmonic mean mass. That analysis is by our own code. There is no spin–orbit coupling, dispersion term, vibrational entropy or narrowing of the gap by vibrations.", "lab_check": {"result": "This kind missed most of the marks that were set before it was compared with measurements. Only its levels passed. The figures are HSE06's, mostly for Si, Ge and GaN, and no gate oxide or silicon nitride was checked.", "levels": "Passed in HSE06 and DD-r²SCAN, and missed in the other two. 55 of 57 were found, and missed by 0.13 eV on average (10% of the gap), and by up to 0.67. DD-r²SCAN's missed by 0.13, HISS's by 0.18 and r²SCAN's by 0.28. Differences within a host missed by 0.14 eV, which is 90% of their mean size, though those over 0.2 eV had the right sign in 93% of pairs. The only three in oxides (Ga₂O₃ and ZnO) were all about 0.4 eV too shallow (34 to 71% of their depth). HSE06's gaps of GaN and AlN are 8% too narrow, and the other hybrids' 5 to 16% too wide. Oxides' gaps may be further off.", "relaxation_energies": "Missed. 20 were too large by 0.17 eV on average (53% of the measured mean), as an offset and not a factor, and the other hybrids' were larger still. In GaN about 0.07 eV of that comes from how the measured ones are defined. Changes within a host were good to 28%, and those over 0.1 eV had the right sign in 96% of pairs. Ten phonon energies were 37% too low, largely as they leave out the ions beyond the cell.", "light": "Missed. All 16 energies were too low, by 0.45 eV on average (17%; DD-r²SCAN's missed by 12% and HISS's by 11%) and by up to 1.3 in ZnO, though changes over 0.2 eV within a host all had the right sign. Ten widths in GaN were within 11% on average, but their order was unreliable.", "cross_sections": "Missed badly. 30 of 44 got a value. The 16 that release under three times their relaxation energy were off by a median factor of 10, and by up to 10⁵. The other 14 were off by a median factor of about 6,000, and by up to 10¹⁰ or more, nearly all too low, as were all 7 at attractive centres.", "barriers": "Missed. The cross-sections' own had a value for only 11, which missed by 0.02 eV on average, or as much as their size. Of the 16 classical barriers on the curves, 8 were under 0.1 eV, and the rest were 0.12 to 2.3 eV. So a high barrier or a small cross-section here doesn't show that the real capture is slow."}, "known_error": "A random sample, of 69 levels of 25 defects, was repeated in HSE06 in a cell about twice as large, at one k-point. In gaps over 2 eV the levels moved by 0.3% of the gap on average, the relaxation energies by 1.5% of their mean and the barriers by 5% of theirs. In narrower gaps those were 1.3%, 7% and 27%, the last mostly in a few cases. Cross-sections typically moved under twofold, but at worst by over 10⁵ (in Ge). By the later, fuller set of those repeats, about one in nine distances between the minima, and one in seven Huang–Rhys factors, moved by 10% or more. Searching 26 crossings in all coordinates changed their barriers by about 20% of their mean, and lowered 5 by over 0.1 eV. In a small cell, VASP's HSE06 repeated 172 sums of the two relaxation energies to 0.3% of their mean in the wider gaps, and to 0.5% in the narrower. In one more it ended in another electronic state, and was 55% higher. A barrier that rests on an extended curve is rough. Searching 61 defects again, with three times the random moves, found a lower state at 7 of their 183 stable charges (4%).", "definitions": "Q is the mass-weighted distance along the straight line from the higher charge's minimum (x = 0) to the lower's (x = 1). A charge's relaxation energy is its energy at the other's structure above its own minimum. Its phonon energy is from the cell's curvature along Q about that minimum, and its Huang–Rhys factor counts the phonons in its relaxation. A barrier on the curves is the least classical energy at which the two states meet, with the carrier at its band's edge. Tunnelling or a crossing off the line can make a real activation energy far lower, and a repulsive centre's field adds to it. Marcus's is (released − λ)²/4λ, for the mean relaxation energy λ, where the two are within twofold. A capture is inverted if it releases more than the final charge's relaxation energy. Light's energies are vertical ones, between the level and that band's edge. They're given where they lie in the gap and both charges keep the carrier on the defect, and don't show that it glows. A width is at half height, for a Gaussian. It takes one vibration along the line for all those in the cell, and so is narrower than they would give wherever soft and stiff ones both take part. A cross-section is for direct capture by many phonons alone, into one final structure, and is the coefficient over √(3kT/m), with the density-of-states mass. It leaves out capture through excited or hydrogen-like states, other vibrations, Auger capture and light, so a real one can be far larger. The carrier is taken to be in its band, though many oxides trap holes by themselves. A host's atom between the sites, with an empty site beside it, has sometimes just swung aside by about 1 Å, with its bonds whole. A small v is a vacancy.", "notes_with_values_in_HSE06_unless_they_name_another_method": ["In this host HSE06 traps a hole with no defect, about 0.18 eV from its band's edge. So a defect binds one only by as much as its level is deeper than that.", "Some of these results are doubtful; see the notes after them."], "band_gap_eV": {"HSE06": 5.29, "DD-r²SCAN": 6.01, "HISS": 6.14, "r²SCAN": 4.15}, "level_above_valence_band_eV": {"HSE06": 0.39, "DD-r²SCAN": 0.75, "HISS": 0.79, "r²SCAN": -0.12}, "distance_between_the_minima_u½Å": {"HSE06": 2.6, "DD-r²SCAN": 2.5, "HISS": 2.55, "r²SCAN": 2.15}, "longest_move_of_an_atom_Å": {"HSE06": 0.37, "DD-r²SCAN": 0.35, "HISS": 0.23, "r²SCAN": 0.29}, "part_of_each_relaxation_energy_from_ions_beyond_the_cell_eV": 0.27, "states": [{"charge": 1, "net_spin_μB": 2, "structure_in_HSE06": "One La lies on a 7-fold site of Zr, with 7 O at 2.32 to 2.43 Å.", "relaxation_is_a_rough_one_from_an_extended_curve_in": "HSE06, DD-r²SCAN, HISS and r²SCAN", "relaxation_energy_eV": {"HSE06": 1.15, "DD-r²SCAN": 1.01, "HISS": 1.29, "r²SCAN": 0.69}, "phonon_energy_meV": {"HSE06": 35, "DD-r²SCAN": 37, "HISS": 38, "r²SCAN": 25}, "Huang_Rhys_factor": {"HSE06": 28.0, "DD-r²SCAN": 23.0, "HISS": 30.0, "r²SCAN": 20.0}}, {"charge": 0, "net_spin_μB": 1, "structure_in_HSE06": "One La lies on a 7-fold site of Zr, with 7 O at 2.25 to 2.45 Å.", "relaxation_energy_eV": {"HSE06": 1.5, "DD-r²SCAN": 1.48, "HISS": 1.43, "r²SCAN": 0.96}, "phonon_energy_meV": {"HSE06": 37, "DD-r²SCAN": 38, "HISS": 39, "r²SCAN": 37}, "Huang_Rhys_factor": {"HSE06": 37.0, "DD-r²SCAN": 35.0, "HISS": 33.0, "r²SCAN": 22.0}}], "electron_capture": {"reaction": "La_Zr(+1) + e⁻ → La_Zr(0)", "centre": "attractive", "energy_released_eV": {"HSE06": 4.9, "DD-r²SCAN": 5.26, "HISS": 5.35, "r²SCAN": 4.27}, "barrier_rests_on_an_extended_curve_in": "HSE06, DD-r²SCAN, HISS and r²SCAN", "barrier_on_the_curves_eV": {"HISS": "over 2.5", "r²SCAN": "over 2.5"}, "Marcus's_barrier_eV": {"HSE06": 2.41, "DD-r²SCAN": "over 2.5", "HISS": "over 2.5", "r²SCAN": "over 2.5"}, "emitted_light_eV": {"HSE06": 3.4, "DD-r²SCAN": 3.78, "HISS": 3.92, "r²SCAN": 3.32}, "its_width_at_0_K_eV": {"HSE06": 0.68, "DD-r²SCAN": 0.67, "HISS": 0.62, "r²SCAN": 0.48}, "doubts_on_the_cross_section": "In HSE06 the capture releases over three times its relaxation energy, where one vibration gives far too little, and other routes usually take over. An attractive centre often captures much faster through its hydrogen-like states.", "direct_multiphonon_cross_section_at_300_K_cm²": {"HSE06": "under 1e-24", "DD-r²SCAN": "under 1e-24", "HISS": "under 1e-24", "r²SCAN": "under 1e-24"}, "in_HSE06": {"coupling_eV_per_u½Å": 0.015, "coupling_taken_at": "La_Zr(+1)", "Sommerfeld_factor_at_300_K": 9.7}}, "hole_capture": {"reaction": "La_Zr(0) + h⁺ → La_Zr(+1)", "centre": "neutral", "energy_released_eV": {"HSE06": 0.39, "DD-r²SCAN": 0.75, "HISS": 0.79, "r²SCAN": -0.12}, "barrier_rests_on_an_extended_curve_in": "HSE06, DD-r²SCAN, HISS and r²SCAN", "barrier_on_the_curves_eV": {"DD-r²SCAN": 0.02, "HISS": 0.05}, "Marcus's_barrier_eV": {"HSE06": 0.16, "DD-r²SCAN": 0.05, "HISS": 0.06, "r²SCAN": 0.27}, "absorbed_light_that_frees_the_carrier_eV": {"HSE06": 1.89, "DD-r²SCAN": 2.23, "HISS": 2.22, "r²SCAN": 0.84}, "doubts_on_the_cross_section": "A value over 1.3e-14 cm² passes what s-wave scattering allows at 300 K, so it only shows that the capture is very fast.", "direct_multiphonon_cross_section_at_300_K_cm²": {"HSE06": 1e-15, "DD-r²SCAN": 6.7e-14, "HISS": 1.7e-14, "r²SCAN": 6.5e-18}, "its_range_among_the_hybrids_in_decades": 1.8, "in_HSE06": {"coupling_eV_per_u½Å": 0.074, "coupling_taken_at": "La_Zr(+1)", "Sommerfeld_factor_at_300_K": 1.0, "coefficient_at_300_K_cm³_per_s": 6.5e-09, "cross_section_cm²": {"150 K": 2.4e-16, "450 K": 2.3e-15}, "its_activation_energy_near_300_K_eV": 0.06}}, "agreement_between_methods": {"the_level_lies": {"in the gap's lower half": "HSE06, DD-r²SCAN and HISS", "outside the gap": "r²SCAN"}, "the_lower_barrier_on_the_curves_is": {"the hole's": "HSE06, DD-r²SCAN, HISS and r²SCAN"}, "the_electron's_capture_is": {"inverted": "HSE06, DD-r²SCAN, HISS and r²SCAN"}, "the_hole's_capture_is": {"not inverted": "HSE06, DD-r²SCAN, HISS and r²SCAN"}, "range_of_λ_among_the_hybrids_as_percent_of_its_mean": 8}, "atoms_in_HSE06": {"orbital_that_takes_the_carrier": "By Löwdin's projections at x = 0.5 and one k-point, which can make like atoms differ, it has 37% on O3 (mostly p) and 34% on O10 (mostly p), and 8% on the half of the atoms that is furthest from the defect.", "bonds_and_near_distances_that_change_most_Å_from_+1_to_0": ["O3–O10 2.29 → 2.75", "Zr1–O3 2.244 → 2.088", "O10–Zr4 2.279 → 2.131", "O3–La1 2.356 → 2.250", "O9–Zr2 2.188 → 2.289", "O11–Zr2 2.187 → 2.273", "O8–Zr3 2.247 → 2.165"], "columns": "atom | place at x = 0, in Å from the defect's middle | move to x = 1, in Å | moments at x = 0 and 1, in μB | Bader charges likewise", "nearest_atoms": ["La1 | 0.00 0.00 0.00 | 0.00 0.01 0.00 | 0.06 0.04 | 2.21 2.20", "O1 | -0.91 1.53 -1.49 | -0.01 0.01 -0.01 | 0.00 0.00 | -1.38 -1.38", "O2 | 2.10 0.98 0.42 | -0.01 0.04 0.03 | 0.46 0.46 | -1.06 -1.07", "O3 | 1.02 -2.06 -0.51 | 0.11 0.27 -0.23 | 0.48 0.00 | -1.04 -1.33", "O4 | 0.71 -0.77 2.12 | 0.01 -0.02 -0.01 | 0.01 0.01 | -1.32 -1.33", "O5 | -1.30 1.56 1.30 | -0.02 0.03 0.02 | 0.01 0.00 | -1.38 -1.38", "O6 | -1.73 -1.27 1.10 | 0.00 0.00 0.01 | 0.01 0.01 | -1.38 -1.38", "O7 | -1.25 -1.21 -1.69 | -0.04 0.01 -0.01 | 0.01 0.01 | -1.38 -1.38", "Zr1 | 0.32 -2.37 -2.62 | 0.02 0.06 0.02 | 0.00 0.00 | 2.73 2.73", "O8 | 1.47 -0.75 -3.19 | 0.04 -0.02 -0.12 | 0.01 0.00 | -1.35 -1.34", "Zr2 | 2.96 -2.74 -0.40 | -0.14 -0.02 0.00 | -0.01 0.00 | 2.71 2.71", "O9 | 3.89 -1.16 -1.59 | 0.02 0.01 -0.02 | 0.00 0.00 | -1.39 -1.39", "O10 | 1.56 -4.14 0.27 | 0.06 -0.12 0.07 | 0.42 0.00 | -1.09 -1.34", "Zr3 | 0.74 -0.10 -5.21 | 0.01 -0.01 -0.01 | 0.00 0.00 | 2.73 2.73", "O11 | 3.92 -3.81 1.25 | 0.03 0.00 0.03 | 0.00 0.00 | -1.39 -1.39", "Zr4 | 2.35 -4.88 2.27 | -0.01 0.00 -0.03 | 0.01 0.00 | 2.73 2.73"]}, "curves_in_HSE06": {"columns": "x | Q in u½Å | the cell's energy in eV above its own minimum, of La_Zr(+1) | of La_Zr(0). Brackets mark a point that the curve leaves out, as one charge's electrons are changing their state there or before it, and a dash one that wasn't obtained.", "points": ["-1.37 | -3.56 | 2.621 | –", "-1.04 | -2.72 | 1.426 | –", "-0.72 | -1.87 | 0.626 | –", "-0.40 | -1.03 | 0.176 | (1.679)", "0.00 | 0.00 | 0.000 | 1.231", "0.25 | 0.65 | 0.058 | 0.671", "0.50 | 1.30 | 0.209 | 0.289", "0.75 | 1.95 | (0.380) | 0.070", "1.00 | 2.60 | (0.418) | 0.000", "1.35 | 3.52 | (0.541) | 0.130", "1.76 | 4.57 | (0.975) | 0.591", "2.17 | 5.66 | (1.752) | 1.400", "2.60 | 6.78 | (2.923) | 2.607"]}, "host_crystal": {"primitive_cell_Å": ["5.1534 0.0000 -0.0098", "0.0000 5.2249 0.0000", "-0.8617 0.0000 5.2606"], "supercell_matrix": [[-1, -2, -1], [1, -2, 1], [-2, 1, 1]], "nearest_image_Å": 12.5, "means_over_directions_in_r²SCAN": {"optical_permittivity": 4.86, "static_permittivity": 20.1, "mean_longitudinal_optical_phonon_meV": 87}, "masses_of_one_band_and_valley_in_HSE06": {"electron": {"density_of_states": 3.1, "harmonic_mean": 1.4}, "hole": {"density_of_states": 3.3, "harmonic_mean": 2.6}}}, "notes_on_the_results": {"notes_with_values_in_HSE06_unless_they_name_another_method": ["The search for starts, in HSE06 or r²SCAN, met a state well under its own lowest La_Zr(+1), at this charge or another, in which the host had rearranged further or another defect had formed. That state wasn't taken as a start.", "The search for starts, in HSE06 or r²SCAN, met a state well under its own lowest La_Zr(0), at this charge or another, in which the host had rearranged further or another defect had formed. That state wasn't taken as a start.", "In r²SCAN the level lies outside the gap, so one of the two charges would give up its carrier to a band.", "With no defect, this host traps two holes in HSE06 as an O–O bond, and this level is little deeper than that, if at all. "]}, "run_times": ["HSE06 relaxation and search for lower electronic states in our DFT code, 3 runs (144 atoms): 33 to 48 s each on one H100.", "HSE06 in our DFT code: both charges' relaxations, the points of both curves, and the searches for lower electronic states (144 atoms): 198 s on one H100.", "HSE06 relaxation of the perfect supercell, and band edges in the primitive cell, in our DFT code (144 atoms): 16 s on one H200.", "HSE06 electron–phonon couplings with the band edges in our DFT code (144 atoms): 92 s on one H100.", "DD-r²SCAN in our DFT code: both charges' relaxations, the points of both curves, and the searches for lower electronic states (144 atoms): 302 s on one H100.", "DD-r²SCAN relaxation of the perfect supercell, and band edges in the primitive cell, in our DFT code (144 atoms): 24 s on one H200.", "HISS in our DFT code: both charges' relaxations, the points of both curves, and the searches for lower electronic states (144 atoms): 314 s on one H100.", "HISS relaxation of the perfect supercell, and band edges in the primitive cell, in our DFT code (144 atoms): 33 s on one H200.", "r²SCAN in our DFT code: both charges' relaxations, the points of both curves, and the searches for lower electronic states (144 atoms): 915 s on 32 vCPUs (Intel Xeon 6975P-C).", "r²SCAN relaxation of the perfect supercell, and band edges in the primitive cell, in our DFT code (144 atoms): 12 s on 32 vCPUs (AMD EPYC)."]}